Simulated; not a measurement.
{"formula": "K3CeU2Te6", "space_group": "C2/m", "property": "band gap", "method": {"name": "HSE06, without phonons or spin–orbit coupling", "program": "dft", "known_error": "We have no test on such magnets, and in our tests on four magnetic dioxides of actinides HSE06 missed the measured gap by 0.3 eV on average."}, "notes": ["Whether the gap is direct is judged in the zone of the magnetic cell, which is twice as large as the crystal's primitive cell and folds its bands.", "Spin–orbit coupling, which is left out, splits a partly filled f shell, and may change this gap markedly.", "The remaining notes are on the crystal's structure and ground state.", "r²SCAN leaves the 4f electron of trivalent Ce at the Fermi level, which can make an insulator a metal. A partly filled 4f shell has several states in r²SCAN, and a calculation can end in one that is up to 0.1 eV per atom above the lowest.", "A partly filled 5f shell has several states in r²SCAN, and a calculation can end in one that is up to 0.1 eV per atom above the lowest, with another gap and another ranking of the magnetic orders.", "The ground state's moments on uranium are the spins alone, without the orbital moments that spin–orbit coupling brings. The real moments on uranium, and their order, may be quite different, or they may vanish.", "r²SCAN+rVV10 can choose the wrong magnetic order, or give one to a crystal that really has none."], "caution": "The crystal's structure or ground state is in some doubt; see the notes after the results.", "structure": {"cell": {"a": 7.985, "b": 13.831, "c": 8.519, "beta": 108.21}, "sites": [["K", "2a", 0, 0, 0], ["K", "4g", 0, 0.3343, 0], ["Ce", "2d", 0, 0.5, 0.5], ["U", "4h", 0, 0.167, 0.5], ["Te", "4i", 0.2369, 0, 0.7177], ["Te", "8j", 0.2406, 0.3323, 0.7183]], "relaxed_in": "r²SCAN+rVV10", "starting_structure": "a calculated one from the Alexandria database"}, "values": {"band_gap_eV": 1.33, "gap_type": "direct", "least_direct_gap_eV": 1.33, "band_gap_with_spin_orbit_eV": null}, "ground_state": {"method": "r²SCAN+rVV10", "program": "dft", "energy_above_hull_meV_per_atom": 0, "band_gap_eV": 0.55, "band_gap_with_spin_orbit_eV": 0.39, "magnetic_order": "antiferromagnetic"}, "notes_on_the_results": {"notes": ["HSE06 with spin–orbit coupling isn't set up here for magnets. The change that the coupling makes in r²SCAN+rVV10 would leave a gap of 1.17 eV, but what it does to this partly filled shell there needn't hold in HSE06.", "The remaining notes are on the crystal's structure and ground state.", "The ground state's band edges weren't searched for again with spin–orbit coupling, so its gap with that may be too wide."]}, "run_times": {"this_property": ["HSE06 single point with band energies, with its SCF unconverged, 2 runs (24 atoms, 8 k-points, bands at 4 k-points, spin-polarised): 4.3 to 6.8 min each on 32 vCPUs (Intel Xeon).", "PBEsol+U single point, 2 runs (24 atoms, 4 k-points, spin-polarised): 67 s to 15 min each on 4 vCPUs (Intel Xeon).", "PBEsol+U search for the lowest filling of the orbitals (24 atoms, 4 k-points, spin-polarised, light settings): 17 min on 4 vCPUs (Intel Xeon).", "HSE06 single point with band energies (24 atoms, 8 k-points, bands at 4 k-points, spin-polarised): 30 min on 32 vCPUs (Intel Xeon).", "Together these used 24 vCPU-hours."]}}